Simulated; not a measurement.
{"series": "Adatoms on Cu(100) with Cr in a quarter of its top layer", "what_changes": "the adatom", "about": "These values are gathered from the members' own records, and the series may have further members that aren't given here. A pair of members is compared in the methods that have both. The methods disagree on it if two put it in opposite orders, each by more than any stated margin, and it's otherwise too close to tell if one is within that margin. Signs are counted likewise. A percentage is null where the mean size is within the margin. Agreement between methods doesn't show that they're right.", "quantities": [{"quantity": "barrier for hopping, in the easiest direction, in eV", "methods_and_checks": ["Plane-wave PAW in the DFT code. Sites and paths were searched on a learned potential that was corrected to each member's first method, and were converged in every semilocal one, while any hybrid's values are single points. A barrier for hopping is the highest saddle on the lowest route that was found from the adatom's lowest site to a copy of it, less that site's energy. On flat faces, mostly of metals, r²SCAN+rVV10's barriers have a median error of 26% against 87 measurements, which misses our mark of 20%. No strained, capped, alloyed or partly covered metal was among them."], "members": [{"member": "Co", "note": "Its own record lists a doubt.", "PBEsol": 0.708, "r²SCAN+rVV10": 0.686, "RPBE": 0.597}, {"member": "Cu", "PBEsol": 0.624, "r²SCAN+rVV10": 0.62, "RPBE": 0.485}, {"member": "Mo", "note": "Its own record lists a doubt.", "PBEsol": 1.546, "r²SCAN+rVV10": 0.498, "RPBE": 1.003}, {"member": "Ru", "note": "Its own record lists a doubt.", "PBEsol": 1.364, "r²SCAN+rVV10": 0.674, "RPBE": 0.998}], "agreement": {"margin": 0.02, "all methods": {"on_each_member's_sign": {"agree": 4, "disagree": 0}, "on_each_pair's_order": {"agree": 2, "disagree": 3, "too_close_to_tell": 1}}, "r²SCAN+rVV10 against PBEsol": {"on_each_member's_sign": {"agree": 4, "disagree": 0}, "on_each_pair's_order": {"agree": 2, "disagree": 3, "too_close_to_tell": 1}, "mean_difference": -0.441, "mean_absolute_difference_as_percent_of_the_mean_size": 41.6, "mean_absolute_difference_in_changes_between_members_as_percent_of_their_mean_size": 111.0}, "RPBE against PBEsol": {"on_each_member's_sign": {"agree": 4, "disagree": 0}, "on_each_pair's_order": {"agree": 5, "disagree": 0, "too_close_to_tell": 1}, "mean_difference": -0.29, "mean_absolute_difference_as_percent_of_the_mean_size": 27.3, "mean_absolute_difference_in_changes_between_members_as_percent_of_their_mean_size": 44.5}}}, {"quantity": "barrier for exchange with a surface atom, in eV", "methods_and_checks": ["Plane-wave PAW in the DFT code. Sites and paths were searched on a learned potential that was corrected to each member's first method, and were converged in every semilocal one, while any hybrid's values are single points. In an exchange the adatom takes a surface atom's place, and that atom becomes the adatom. On flat faces, mostly of metals, r²SCAN+rVV10's barriers have a median error of 26% against 87 measurements, which misses our mark of 20%. No strained, capped, alloyed or partly covered metal was among them."], "members": [{"member": "Co", "note": "Its own record lists a doubt.", "PBEsol": 0.859, "r²SCAN+rVV10": 0.902, "RPBE": 0.706}, {"member": "Cu", "PBEsol": 0.861, "r²SCAN+rVV10": 0.872, "RPBE": 0.721}], "agreement": {"margin": 0.02, "all methods": {"on_each_member's_sign": {"agree": 2, "disagree": 0}, "on_each_pair's_order": {"agree": 0, "disagree": 0, "too_close_to_tell": 1}}, "r²SCAN+rVV10 against PBEsol": {"on_each_member's_sign": {"agree": 2, "disagree": 0}, "on_each_pair's_order": {"agree": 0, "disagree": 0, "too_close_to_tell": 1}, "mean_difference": 0.027, "mean_absolute_difference_as_percent_of_the_mean_size": 3.1, "mean_absolute_difference_in_changes_between_members_as_percent_of_their_mean_size": null}, "RPBE against PBEsol": {"on_each_member's_sign": {"agree": 2, "disagree": 0}, "on_each_pair's_order": {"agree": 0, "disagree": 0, "too_close_to_tell": 1}, "mean_difference": -0.147, "mean_absolute_difference_as_percent_of_the_mean_size": 17.0, "mean_absolute_difference_in_changes_between_members_as_percent_of_their_mean_size": null}}}, {"quantity": "adsorption energy, in eV", "methods_and_checks": ["Plane-wave PAW in the DFT code. Sites and paths were searched on a learned potential that was corrected to each member's first method, and were converged in every semilocal one, while any hybrid's values are single points. An adsorption energy is from the clean slab and the free atom, and is negative where the atom binds. Against 26 measured adsorption energies of metal atoms, nearly all on metals, r²SCAN+rVV10's median error is 26% (0.53 eV; always guessing the measured median gives 15%), and it binds too strongly in 21. That misses our mark of 10%."], "members": [{"member": "Co", "note": "Its own record lists a doubt.", "PBEsol": -4.044, "r²SCAN+rVV10": -3.487, "RPBE": -2.813}, {"member": "Cu", "PBEsol": -3.435, "r²SCAN+rVV10": -3.427, "RPBE": -2.562}, {"member": "Mo", "note": "Its own record lists a doubt.", "PBEsol": -4.783, "r²SCAN+rVV10": -3.196, "RPBE": -3.203}, {"member": "Ru", "note": "Its own record lists a doubt.", "PBEsol": -5.753, "r²SCAN+rVV10": -4.396, "RPBE": -4.076}, {"member": "W", "note": "Its own record lists a doubt, and the adatom is only metastable on the surface.", "PBEsol": -5.756, "r²SCAN+rVV10": -4.306, "RPBE": -4.131}], "agreement": {"margin": 0.02, "all methods": {"on_each_member's_sign": {"agree": 5, "disagree": 0}, "on_each_pair's_order": {"agree": 7, "disagree": 3}}, "r²SCAN+rVV10 against PBEsol": {"on_each_member's_sign": {"agree": 5, "disagree": 0}, "on_each_pair's_order": {"agree": 7, "disagree": 2, "too_close_to_tell": 1}, "mean_difference": 0.992, "mean_absolute_difference_as_percent_of_the_mean_size": 20.9, "mean_absolute_difference_in_changes_between_members_as_percent_of_their_mean_size": 63.8}, "RPBE against PBEsol": {"on_each_member's_sign": {"agree": 5, "disagree": 0}, "on_each_pair's_order": {"agree": 9, "disagree": 0, "too_close_to_tell": 1}, "mean_difference": 1.4, "mean_absolute_difference_as_percent_of_the_mean_size": 29.4, "mean_absolute_difference_in_changes_between_members_as_percent_of_their_mean_size": 31.5}}}]}